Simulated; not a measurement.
{"formula": "Rb2CuFeCl6", "space_group": "Fm-3m", "property": "effective masses", "method": {"name": "r²SCAN+U without spin–orbit coupling or phonons, as the bare bands' conductivity masses, averaged over each edge's carriers at 300 K", "program": "The DFT code and BoltzTraP2 26.3.1", "known_error": "We have no test on magnets, whose masses depend strongly on the functional and the U."}, "notes": ["The distance to the next band is the least at one k-point, among the states within 0.1 eV of the edge.", "The masses are averaged over magnetic domains.", "The moments are held in their order, which a real crystal may have lost at 300 K. Another order, even of nearly the same energy, can halve or double a heavy mass.", "These masses can depend strongly on the U, and with the same U two codes differed by a quarter in one of our tests. Real carriers in such a crystal may hop as small polarons, which are left out.", "The remaining notes are on the crystal's structure and ground state.", "r²SCAN binds monovalent Cu in halides too weakly against divalent Cu and the metal, by 0.3 to 0.5 eV for each Cu atom in our tests against measurement. So it makes the real CuCl, CuBr and CuI unstable, and halides with less Cu too stable.", "In our tests on five chlorides and bromides, the gap in r²SCAN with a U was up to 1.5 eV too narrow.", "r²SCAN+U can choose the wrong magnetic order, or give one to a crystal that really has none."], "caution": "Some of these results are doubtful; see the notes after them.", "structure": {"cell": {"a": 9.869}, "sites": [["Rb", "8c", 0.25, 0.25, 0.25], ["Cu", "4a", 0, 0, 0], ["Fe", "4b", 0.5, 0.5, 0.5], ["Cl", "24e", 0.2533, 0, 0]], "relaxed_in": "r²SCAN+U (U = 2.5 eV on Fe)", "starting_structure": "a calculated one from the Open Quantum Materials Database"}, "values": {"electron_mass_mₑ": 0.93, "electron_density_of_states_mass_mₑ": 3.3, "effective_density_of_conduction_states_at_300_K_per_cm3": 1.5e+20, "distance_to_the_next_conduction_band_of_its_spin_eV": 0.37, "hole_mass_mₑ": 0.6, "hole_density_of_states_mass_mₑ": 1.3, "effective_density_of_valence_states_at_300_K_per_cm3": 3.5e+19, "distance_to_the_next_valence_band_of_its_spin_eV": 0.22}, "ground_state": {"method": "r²SCAN+U", "program": "dft", "energy_above_hull_meV_per_atom": 28, "magnetic_order": "antiferromagnetic"}, "notes_on_the_results": {"notes": ["The gap of these bands, 0.53 eV, is well under HSE06's, 1.51, but HSE06 can overstate the gaps of such compounds, so either may be the nearer.", "The real crystal may be a metal, without these band edges.", "The magnetic cell is twice as large as the crystal's primitive cell. That folds the bands, so the next band can be the same one, brought from another wavevector.", "The remaining notes are on the crystal's structure and ground state.", "In its magnetic order, a distortion strains the crystal by up to 2.1% and shifts atoms by up to 0.09 Å, which is averaged out in the structure that is given."]}, "run_times": {"this_property": ["r²SCAN+U single point with band energies, 6 runs (20 atoms, 96 k-points, spin-polarised): from 22 s (bands at 20 k-points) to 2.4 min (bands at 320 k-points) on 16 vCPUs (Intel Xeon), summing to 9.7 min.", "BoltzTraP2, band interpolation and Boltzmann transport (20 atoms, 12 bands, 599 irreducible k-points): 16 s on 4 vCPUs (AMD EPYC).", "Together these used 2.6 vCPU-hours."]}}